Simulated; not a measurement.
{"formula": "C16H24N6O8", "space_group": "P-1", "property": "Bader charges", "method": {"name": "r²SCAN+rVV10, with Bader's analysis of the density", "program": "our DFT code", "known_error": "In our tests on over 100 crystals, our DFT code's and VASP's mean charges of an element differed by 0.01 e in the median, and by about 0.3 e at most, in perchlorates, where our DFT code's match a calculation with all the electrons."}, "notes": ["Sites are numbered by element in the order of the structure's list, and are given only where an element's atoms differ by 0.05 e or more.", "A Bader charge is not an oxidation state: in a salt it's usually smaller, and in an alloy it also counts how the atoms share the space.", "Our own script averages the atoms' charges, and gives any maximum of the density on a bond between two like atoms of a non-metal or metalloid to those atoms.", "The remaining notes are on the crystal's structure and ground state.", "In a crystal of molecules, the gap in r²SCAN+rVV10 was typically 35 to 45% narrower than by G₀W₀ in our tests."], "structure": {"cell": {"a": 4.465, "b": 9.26, "c": 11.164, "alpha": 78.4, "beta": 84.73, "gamma": 87.23}, "sites": [["C", "2i", 0.052, 0.0938, 0.2569], ["C", "2i", 0.0872, 0.0209, 0.0491], ["C", "2i", 0.1196, 0.9438, 0.8435], ["C", "2i", 0.2458, 0.5228, 0.1227], ["C", "2i", 0.3021, 0.2582, 0.5573], ["C", "2i", 0.3938, 0.352, 0.64], ["C", "2i", 0.4044, 0.6765, 0.2711], ["C", "2i", 0.4169, 0.549, 0.2211], ["H", "2i", 0.0491, 0.3845, 0.9864], ["H", "2i", 0.0459, 0.8183, 0.5835], ["H", "2i", 0.12, 0.5469, 0.5858], ["H", "2i", 0.1981, 0.1862, 0.22], ["H", "2i", 0.1886, 0.0005, 0.301], ["H", "2i", 0.224, 0.1165, 0.0086], ["H", "2i", 0.2454, 0.9303, 0.0812], ["H", "2i", 0.2629, 0.0376, 0.8047], ["H", "2i", 0.2695, 0.8499, 0.8774], ["H", "2i", 0.2861, 0.9496, 0.5996], ["H", "2i", 0.2648, 0.7742, 0.2476], ["H", "2i", 0.2989, 0.7751, 0.6828], ["O", "2i", 0.0766, 0.6376, 0.0787], ["O", "2i", 0.105, 0.3113, 0.485], ["O", "2i", 0.2595, 0.4055, 0.0857], ["O", "2i", 0.4263, 0.1328, 0.5662], ["N", "2i", 0.16, 0.8614, 0.6455], ["N", "2i", 0.2769, 0.4897, 0.6413], ["N", "2i", 0.3873, 0.5526, 0.724]], "relaxed_in": "r²SCAN+rVV10", "starting_structure": "a measured one from the Crystallography Open Database"}, "values": {"mean_charges_e": {"C": 0.59, "H": 0.25, "O": -1.26, "N": -0.89}, "charges_of_unlike_sites_e": {"C1": 0.29, "C2": 0.04, "C3": 0.02, "C4": 1.68, "C5": 1.79, "C6": 0.42, "C7": 0.0, "C8": 0.51, "H1": 0.66, "H2": 0.52, "H3": 0.55, "H4": 0.07, "H5": 0.06, "H6": 0.0, "H7": 0.0, "H8": 0.01, "H9": 0.01, "H10": 0.52, "H11": 0.1, "H12": 0.47, "O1": -1.23, "O2": -1.28, "O3": -1.25, "O4": -1.28, "N1": -1.17, "N2": -0.84, "N3": -0.67}, "mean_basin_volumes_Å3": {"C": 7.9, "H": 4.7, "O": 16.7, "N": 12.9}}, "ground_state": {"method": "r²SCAN+rVV10", "program": "our DFT code", "energy_above_hull_meV_per_atom": 155, "magnetic_order": "none"}, "run_times": {"this_property": ["Our DFT code, r²SCAN+rVV10 single point with Bader charges (54 atoms, 96 k-points): 34 s on 16 vCPUs (AMD EPYC)."]}}